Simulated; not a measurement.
{"formula": "Sr2Pb3SnSe6", "space_group": "C2/m", "property": "electric field gradients and quadrupole couplings", "method": {"name": "r²SCAN+rVV10", "program": "dft", "known_error": "In our tests on 74 crystals, 83 quadrupole couplings of various elements lay typically 10% from the measured ones, and within 25% four times in five, though small ones can be far off."}, "notes": ["The gradients are for atoms at rest. Vzz is the tensor's principal value of largest size. A coupling is the size of eQVzz/h, for the isotope's tabulated quadrupole moment Q (Stone, IAEA, INDC(NDS)-0833, 2021). A site's number counts its element's sites in the structure's order.", "Spin–orbit coupling is left out, which can move the gradients at and beside Pb and Sn. In our tests it moved some heavy elements' by next to nothing, and Bi's in Bi₂Se₃ by over half.", "We haven't compared a gradient at Pb1 and Pb2 with measurement, so the known error doesn't cover it.", "The remaining notes are on the crystal's structure and ground state.", "Without spin–orbit coupling, the gap in r²SCAN+rVV10 of a compound of Pb, Bi or Po can be far wider than the real one, as it is in PbTe and Bi₂Te₃.", "With spin–orbit coupling a gap in r²SCAN+rVV10 is usually too narrow, so it needn't be nearer the real one than the gap without."], "structure": {"cell": {"a": 18.993, "b": 4.35, "c": 8.721, "beta": 103.29}, "sites": [["Sr", "4i", 0.3347, 0, 0.1686], ["Pb", "2a", 0, 0, 0], ["Pb", "4i", 0.333, 0, 0.6661], ["Sn", "2c", 0, 0, 0.5], ["Se", "4i", 0.1638, 0, 0.5814], ["Se", "4i", 0.1667, 0, 0.0833], ["Se", "4i", 0.4991, 0, 0.744]], "relaxed_in": "r²SCAN+rVV10", "starting_structure": "a calculated one from the Alexandria database"}, "values": {"sites": {"Sr": {"Vzz_1e21_V_per_m2": 0.36, "asymmetry": 0.6, "Vzz_axis": "at 26° to its shortest bond (to Se)", "isotope": "87Sr", "quadrupole_coupling_size_MHz": 2.63, "highest_NQR_line_MHz": 0.425}, "Pb1": {"Vzz_1e21_V_per_m2": 3.23, "asymmetry": 0.23}, "Pb2": {"Vzz_1e21_V_per_m2": -1.16, "asymmetry": 0.46}, "Sn": {"Vzz_1e21_V_per_m2": -0.8, "asymmetry": 0.62}, "Se1": {"Vzz_1e21_V_per_m2": 9.55, "asymmetry": 0.1}, "Se2": {"Vzz_1e21_V_per_m2": 0.62, "asymmetry": 0.56}, "Se3": {"Vzz_1e21_V_per_m2": -9.68, "asymmetry": 0.0}}}, "ground_state": {"method": "r²SCAN+rVV10", "program": "dft", "energy_above_hull_meV_per_atom": 27, "magnetic_order": "none"}, "run_times": {"this_property": ["r²SCAN+rVV10 single point with electric field gradients (12 atoms, 135 k-points): 9 s on 16 vCPUs (Intel Xeon)."]}}